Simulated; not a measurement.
{"formula": "Rb2(N3)I", "space_group": "P4/mbm", "property": "Seebeck coefficient against doping and temperature", "of": {"carriers": "electrons"}, "method": {"name": "Boltzmann equation at a constant relaxation time, on r²SCAN's bands with spin–orbit coupling and without rVV10", "program": "The DFT code and BoltzTraP2 26.3.1", "known_error": "In our only tests with gaps over 1 eV in r²SCAN, on three oxides and TiCoSb, whose gaps reach 2.2 eV, it fell short of all 14 measured coefficients, typically by a third."}, "notes": ["BoltzTraP2 interpolated the bands from 142 k-points that symmetry leaves distinct, and misses further points near the edges by about 1 meV.", "Each mass is that of one parabolic band with as many electrons and the same conductivity or Seebeck coefficient.", "The values without an axis are for grains of all orientations side by side.", "While one sign of carrier conducts, the coefficient depends on how the relaxation time changes with energy, and not on its length. The second set of values has scattering in proportion to the density of states, which in doped crystals missed measurements by more, nearly always falling short, and sometimes had the wrong sign.", "Doping only moves the Fermi level in the static crystal's bands, which is crude at 10²¹ per cm³. Phonon drag and polarons are left out, and whether the crystal can be so doped or so heated isn't calculated.", "The remaining notes are on the crystal's structure and ground state.", "r²SCAN makes azides too stable beside N₂. So an azide can seem stable though the real one would release energy by giving off N₂.", "The gap in r²SCAN+rVV10 is typically 20 to 30% too narrow, by our tests.", "With spin–orbit coupling a gap in r²SCAN+rVV10 is usually too narrow, so it needn't be nearer the real one than the gap without."], "structure": {"cell": {"a": 6.218, "c": 7.924}, "sites": [["Rb", "4e", 0, 0, 0.2631], ["N", "2c", 0, 0.5, 0.5], ["N", "4h", 0.1339, 0.6339, 0.5], ["I", "2d", 0, 0.5, 0]], "relaxed_in": "r²SCAN+rVV10", "starting_structure": "a calculated one from the Materials Project"}, "values": {"net_doping_per_cm3": [1e+18, 1e+19, 1e+20, 1e+21], "seebeck_coefficient_microvolt_per_K": {"300 K": [-480, -285, -121, -37], "600 K": [-587, -391, -207, -70], "900 K": [-651, -453, -262, -101]}, "seebeck_coefficient_with_scattering_by_density_of_states_microvolt_per_K": {"300 K": [-421, -229, -67, -11], "600 K": [-512, -316, -133, -20], "900 K": [-571, -374, -184, -35]}, "seebeck_coefficient_by_axis_microvolt_per_K": {"a": {"300 K": [-479, -285, -121, -38], "600 K": [-588, -391, -208, -72], "900 K": [-652, -454, -263, -102]}, "c": {"300 K": [-482, -288, -122, -27], "600 K": [-583, -386, -200, -52], "900 K": [-642, -444, -252, -94]}}, "conductivity_over_relaxation_time_1e18_per_ohm_m_s": {"300 K": [0.037, 0.36, 3.4, 26], "600 K": [0.033, 0.33, 3.2, 24], "900 K": [0.029, 0.29, 2.8, 21]}, "conductivity_over_relaxation_time_by_axis_1e18_per_ohm_m_s": {"a": {"300 K": [0.049, 0.49, 4.6, 35], "600 K": [0.044, 0.44, 4.2, 32], "900 K": [0.038, 0.38, 3.7, 28]}, "c": {"300 K": [0.012, 0.12, 1.2, 7.6], "600 K": [0.011, 0.11, 1.0, 6.7], "900 K": [0.0091, 0.09, 0.86, 5.9]}}, "fermi_level_above_the_conduction_band_bottom_eV": {"300 K": [-0.08, -0.02, 0.08, 0.29], "600 K": [-0.22, -0.1, 0.04, 0.27], "900 K": [-0.39, -0.21, -0.02, 0.24]}, "conductivity_mass_in_electron_masses": {"300 K": [0.77, 0.77, 0.82, 1.1], "600 K": [0.85, 0.86, 0.89, 1.2], "900 K": [0.98, 0.99, 1.0, 1.3]}, "seebeck_mass_in_electron_masses": {"300 K": [0.9, 0.9, 0.98, 1.2], "600 K": [1.0, 1.0, 1.1, 1.2], "900 K": [1.1, 1.1, 1.2, 1.2]}, "highest_power_factor_over_relaxation_time_1e10_W_per_m_K2_s": {"300 K": 5.7, "600 K": 16, "900 K": 25}, "doping_at_that_power_factor_per_cm3": {"300 K": 3e+20, "600 K": 3e+20, "900 K": 4e+20}, "seebeck_coefficient_at_that_power_factor_microvolt_per_K": {"300 K": -75, "600 K": -130, "900 K": -157}, "with_a_coefficient_of_at_least_100_microvolt_per_K": {"highest_power_factor_over_relaxation_time_1e10_W_per_m_K2_s": {"300 K": 5.2}, "doping_at_that_power_factor_per_cm3": {"300 K": 2e+20}, "seebeck_coefficient_at_that_power_factor_microvolt_per_K": {"300 K": -101}}, "gap_of_these_bands_eV": 4.62}, "ground_state": {"method": "r²SCAN+rVV10", "program": "dft", "energy_above_hull_meV_per_atom": 0, "magnetic_order": "none"}, "notes_on_the_results": {"notes": ["The bands have a gap of 4.62 eV, against a gap of 4.78 eV without spin–orbit coupling.", "Within 0.3 eV of their bottom, the conduction bands have minima at Z (one valley) and at Z (one valley, 0.13 eV higher). Valleys with a barrier of under 15 meV between them count as one.", "The highest power factor is sought among the dopings of 10¹⁷ to 10²¹ per cm³ that give the coefficient the carriers' own sign, and leave the Fermi level within 0.5 eV of the gap. At 300 K its coefficient is under 100 μV/K in size, so the carriers' own conduction of heat would leave a poor thermoelectric."]}, "run_times": {"this_property": ["r²SCAN single point, 2 runs (12 atoms): 7 s (36 k-points) and 10 s (150 k-points) on 4 vCPUs (AMD EPYC).", "r²SCAN single point with band energies, 2 runs (12 atoms, 36 k-points): 10 s (bands at 21 k-points) and 13 s (bands at 43 k-points) on 4 vCPUs (AMD EPYC).", "r²SCAN+SOC single point with band energies, 3 runs (12 atoms, 36 k-points): from 13 s (bands at 24 k-points) to 33 s (bands at 95 k-points) on 16 vCPUs (AMD EPYC), summing to 63 s.", "BoltzTraP2, band interpolation and Boltzmann transport (12 atoms, 16 bands, 142 irreducible k-points): 6 s on 4 vCPUs (AMD EPYC).", "BoltzTraP2, band interpolation and search for valleys (12 atoms, 16 bands, 142 irreducible k-points): 3 s on 4 vCPUs (AMD EPYC).", "Together these used 20 vCPU-minutes."]}}